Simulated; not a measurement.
{"formula": "SnSb3Se6", "space_group": "P2_1/m", "property": "relaxed structure and formation energy", "method": {"name": "r²SCAN+rVV10", "program": "dft"}, "notes": ["DFT took every step of the relaxation. No distortion of lower symmetry was looked for, except any that an order of spins or orbitals brings, so the crystal may be unstable against one.", "The values with spin–orbit coupling rest on a further run, with no atom moved. All the others leave it out.", "The hull is built from a list of measured and predicted phases of these elements, in the same method. Most of those were relaxed by a learned potential and then loosely by DFT, which in a few left the potential's cell as it was.", "The states at the Fermi level are averaged over about 0.1 eV.", "A label such as Sb1 counts that element's sites, in the structure's order.", "The formation energy is relative to grey Sn, rhombohedral Sb and trigonal Se.", "Our list of phases has no other structure of this formula, so none was compared."], "caution": "Some of these results are doubtful; see the notes after them.", "values": {"formation_energy_eV_per_atom": -0.272, "energy_above_hull_meV_per_atom": 59, "cohesive_energy_eV_per_atom": 3.08, "band_gap_eV": 0.0, "states_at_fermi_level_per_eV_per_atom": 0.31, "unenhanced_sommerfeld_coefficient_mJ_per_K2_per_mol_of_atoms": 0.74, "density_g_per_cm3": 5.78, "volume_Å3_per_atom": 27.53, "magnetic_order": "none", "formation_energy_with_spin_orbit_eV_per_atom": -0.263, "band_gap_with_spin_orbit_eV": 0.0, "states_at_fermi_level_with_spin_orbit_per_eV_per_atom": 0.32, "dimensions_of_bonding": 3, "is_polar": false, "nearest_neighbours_Å": {"Sb–Se": 2.63, "Sn–Se": 2.81}, "neighbours": {"Sn": "6 Se at 2.81 to 3.16 Å", "Sb1": "6 Se at 2.77 to 2.90 Å [SbSe₆ octahedron, angles 87 to 94°]", "Sb2": "6 Se at 2.66 to 3.08 Å [SbSe₆ octahedron, uneven bonds, angles 82 to 93°]", "Sb3": "6 Se at 2.63 to 3.41 Å [1 more Se at 3.68 Å]", "Se1": "3 Sn (2 at 2.81 and 1 at 3.15 Å) and 2 Sb at 3.05 Å", "Se2 and Se6": "3 Sb at 2.63 to 2.86 Å", "Se3": "3 Sb (2 at 2.74 and 1 at 3.41 Å) and 1 Sn at 2.82 Å", "Se4": "4 Sb (2 at 2.81, 1 at 2.90 and 1 at 3.08 Å)", "Se5": "3 Sb (1 at 2.66 and 2 at 2.99 Å) and 2 Sn at 3.16 Å"}, "shortest_distances_of_other_pairs_Å": {"Sb–Sb": 3.88, "Sn–Sn": 3.93, "Sn–Sb": 3.95}, "lowest_mixture_of_other_formulas": [{"formula": "Sb2Se3", "space_group": "Pnma", "share_of_atoms": 0.75, "formation_energy_eV_per_atom": -0.289, "structure_is_from": "the Materials Project"}, {"formula": "SnSe2", "space_group": "P-3m1", "share_of_atoms": 0.15, "formation_energy_eV_per_atom": -0.443, "structure_is_from": "the Materials Project"}, {"formula": "SnSe", "space_group": "Pnma", "share_of_atoms": 0.1, "formation_energy_eV_per_atom": -0.478, "structure_is_from": "the Materials Project"}], "energy_above_that_mixture_meV_per_atom": 59, "lower_form_from_a_second_start": {"space_group": "P2_1/m", "cell": {"a": 9.494, "b": 3.993, "c": 14.598, "beta": 89.53}, "sites": [["Sn", "2e", 0.1482, 0.25, 0.4449], ["Sb", "2e", 0.3285, 0.25, 0.9615], ["Sb", "2e", 0.512, 0.25, 0.6373], ["Sb", "2e", 0.9726, 0.25, 0.2008], ["Se", "2e", 0.0254, 0.25, 0.6224], ["Se", "2e", -0.0363, 0.25, 0.9127], ["Se", "2e", 0.3254, 0.25, 0.2912], ["Se", "2e", 0.591, 0.25, 0.9099], ["Se", "2e", 0.6606, 0.25, 0.4827], ["Se", "2e", 0.6986, 0.25, 0.1842]]}}, "structure": {"cell": {"a": 11.835, "b": 3.934, "c": 12.403, "beta": 107.55}, "sites": [["Sn", "2e", 0.1711, 0.25, 0.4837], ["Sb", "2e", 0.3519, 0.25, 0.9494], ["Sb", "2e", 0.587, 0.25, 0.6411], ["Sb", "2e", 0.9455, 0.25, 0.1751], ["Se", "2e", -0.0079, 0.25, 0.6274], ["Se", "2e", 0.1324, 0.25, 0.9861], ["Se", "2e", 0.246, 0.25, 0.2883], ["Se", "2e", 0.567, 0.25, 0.8829], ["Se", "2e", 0.6113, 0.25, 0.4346], ["Se", "2e", 0.7431, 0.25, 0.2217]], "relaxed_in": "r²SCAN+rVV10", "before_relaxation": {"source": "a calculated one from the Alexandria database", "space_group": "P2_1/m", "cell": {"a": 11.613, "b": 4.017, "c": 13.031, "beta": 105.69}, "sites": [["Sn", "2e", 0.1652, 0.25, 0.4671], ["Sb", "2e", 0.3531, 0.25, 0.9446], ["Sb", "2e", 0.5817, 0.25, 0.6424], ["Sb", "2e", 0.9433, 0.25, 0.183], ["Se", "2e", 0.0075, 0.25, 0.6288], ["Se", "2e", 0.1189, 0.25, 0.9693], ["Se", "2e", 0.2526, 0.25, 0.2817], ["Se", "2e", 0.5784, 0.25, 0.8969], ["Se", "2e", 0.6244, 0.25, 0.4515], ["Se", "2e", 0.7289, 0.25, 0.218]]}}, "notes_on_the_results": {"notes": ["Through its 6 Se, Sn shares a face with 1 Sb, edges with 4 Sn and 3 Sb, and corners with 6 Sb. Through its 6 Se, Sb1 shares edges with 6 Sb, and corners with 3 Sb (Sb–Se–Sb 127 to 128°). Through its 6 Se, Sb2 shares edges with 3 Sn and 4 Sb, and corners with 2 Sn and 5 Sb (Sb–Se–Sb 127 to 134°). Through its 6 Se, Sb3 shares a face with 1 Sn, edges with 4 Sb, and corners with 4 Sn and 2 Sb (Sb–Se–Sb 134°).", "Started from a learned potential's guess instead, DFT relaxes the crystal into another form, with space group P2_1/m and 27.67 Å³ per atom, which is 16 meV per atom lower, and which the energy above the hull doesn't count.", "Neighbours in that form: Sn has 6 Se at 2.77 to 2.90 Å [SnSe₆ octahedron, angles 85 to 95°]. Sb1 has 5 Se (1 at 2.60, 2 at 2.85 and 2 at 2.93 Å). Sb2 and Sb3 have 5 Se (3 at 2.61 to 2.74 and 2 at 3.13 to 3.26 Å) [more Se from 3.61 Å]. Se1 has 3 Sn (2 at 2.77 and 1 at 2.83 Å) and 2 Sb at 3.26 Å. Se2 has 2 Sb at 2.66 Å (97° apart). Se3 has 2 Sb at 2.74 Å and 1 Sn at 2.79 Å. Se4 has 3 Sb (1 at 2.60 and 2 at 2.85 Å). Se5 has 3 Sb (1 at 2.65 and 2 at 3.13 Å) and 2 Sn at 2.90 Å. Se6 has 3 Sb (1 at 2.61 and 2 at 2.93 Å). The shortest Sn–Sn distance is 3.80 Å, Sn–Sb 3.95 Å and Sb–Sb 3.99 Å.", "In that form the strongest bonds, judged by their lengths, form layers and chains, and the shortest contact between those is Sb–Se at 3.26 Å.", "The other values and the later notes are of the crystal, and not of that form.", "No moments survive from a start with parallel spins."], "on_the_method": {"known_error": "On compounds with a large volume per atom in our tests, it missed measured formation enthalpies by 0.06 eV per atom and volumes by 1.7% on average. Its competing phases and elements may have used any of our builds. Put on one zero, their energies agreed within 0.13 meV per atom in nine of ten, but about one magnetic run in fifty ended in another state."}}, "run_times": {"relaxation_and_ground_state": ["The learned potential PET-MAD, first guess at the structure, which DFT may not use (20 atoms): 15 s on 4 vCPUs (AMD EPYC).", "r²SCAN+rVV10 single point, 15 runs: from 9 s (20 atoms, 60 k-points, light settings) to 34 s (20 atoms, 60 k-points, spin-polarised, light settings) on 16 vCPUs (AMD EPYC), summing to 4.5 min.", "r²SCAN+rVV10 relaxation, 6 runs (20 atoms): from 22 s (36 k-points, 7 steps) to 58 s (168 k-points, 6 steps) on 16 vCPUs (AMD EPYC), summing to 4.2 min.", "r²SCAN+rVV10 single point with band energies (20 atoms, 90 k-points, bands at 156 k-points): 44 s on 16 vCPUs (AMD EPYC).", "r²SCAN+rVV10 single point with density of states (20 atoms, 32 k-points, 256-point k-mesh for the density of states): 28 s on 16 vCPUs (AMD EPYC).", "r²SCAN+rVV10+SOC single point with density of states (20 atoms, 32 k-points, 256-point k-mesh for the density of states): 65 s on 16 vCPUs (AMD EPYC).", "Together these used 2.9 vCPU-hours."]}}